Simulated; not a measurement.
{"formula": "Ag3RhF6", "space_group": "C2/m", "property": "band gap", "method": {"name": "HSE06, without phonons or spin–orbit coupling, but for the values that name the coupling", "program": "dft"}, "notes": ["If this gap lies between the filled and the empty d levels of Rh, excitations within that shell can absorb light far below it."], "structure": {"cell": {"a": 9.746, "b": 5.559, "c": 6.318, "beta": 126.3}, "sites": [["Ag", "2a", 0, 0, 0], ["Ag", "4i", 0.3005, 0, 0.8139], ["Rh", "2d", 0, 0.5, 0.5], ["F", "4i", 0.2717, 0, 0.4261], ["F", "8j", 0.0796, 0.2585, 0.7804]], "relaxed_in": "r²SCAN", "starting_structure": "a calculated one from the Alexandria database"}, "values": {"band_gap_eV": 2.68, "gap_type": "direct", "valence_top_at": "Γ", "conduction_bottom_at": "Γ", "least_direct_gap_eV": 2.68, "band_gap_with_spin_orbit_eV": 2.65}, "ground_state": {"method": "r²SCAN", "program": "dft", "energy_above_hull_meV_per_atom": 0, "band_gap_eV": 1.17, "magnetic_order": "none"}, "notes_on_the_results": {"notes": ["The gap with spin–orbit coupling is HSE06's, less the 0.03 eV that the coupling takes from the gap in r²SCAN on this structure."], "on_the_method": {"known_error": "In our tests on 13 compounds of Ru, Rh or Os without moments, to which it gave under 2.3 eV, HSE06's gap was always wider than the measured one, by 0.35 eV on average."}}, "run_times": {"this_property": ["HSE06 single point with band energies (10 atoms, 5×5×5 k-mesh, bands at 5 k-points): 28 s on 16 vCPUs (AMD EPYC).", "r²SCAN+SOC single point with band energies (10 atoms, 4×4×4 k-mesh, with a search for the band edges over many further k-points): 8 s on 16 vCPUs (AMD EPYC).", "Together these used 9.6 vCPU-minutes.", "Of these, the runs added for a study of the band edges with spin–orbit coupling (methods run: r²SCAN+SOC) used 2.1 vCPU-minutes.", "A calculation may also rest on runs that weren't added for it."]}}